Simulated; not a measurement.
{"formula": "MnGeP2", "space_group": "I-42d", "property": "the gap and the moments in a hybrid functional", "method": {"name": "a hybrid functional, starting from the crystal as relaxed in r²SCAN", "program": "dft", "settings": {"hybrid": "r2SCAN0"}, "run_in": "r²SCAN0", "as_run": ["The DFT code calculated the crystal as relaxed in r²SCAN, with no atom moved and in its magnetic order, in r²SCAN0, which has 25% exact exchange at every range, with the rest of exchange and correlation from r²SCAN."], "in_general": "Bands and any moments are made self-consistent in the hybrid from the ground state's magnetic order, with atoms held and without spin–orbit coupling. The less a crystal screens, the more exact exchange it needs. In our tests against 125 nonmagnetic solids' measured gaps, HSE06 was mostly nearer where PBE0 gave under 5 eV, which averaged 0.5 too wide. PBE0 was nearer above. Beyond 6.5 eV both fell short. The DFT code gives the levels and the moments, and our own scripts find the band edges among them."}, "notes": ["The DFT code calculated the crystal as relaxed in r²SCAN, with no atom moved and in its magnetic order, in r²SCAN0, which has 25% exact exchange at every range, with the rest of exchange and correlation from r²SCAN."], "structure": {"cell": {"a": 5.578, "c": 10.585}, "sites": [["Mn", "4a", 0, 0, 0], ["Ge", "4b", 0, 0, 0.5], ["P", "8d", 0.2631, 0.25, 0.125]], "relaxed_in": "r²SCAN", "starting_structure": "a calculated one from the Alexandria database"}, "values": {"band_gap_by_r²SCAN0_in_eV": 2.69}, "notes_on_the_results": {"notes": ["Band gap (r²SCAN0): 2.69 eV, indirect, from Γ to the zone-boundary point k = (0, 0, 1). The least direct gap is 3.24 eV, at Γ. r²SCAN's own gap is 1.11 eV, and its least direct gap is 1.41 eV. Here k is in the reciprocal axes of the conventional cell.", "Moments in r²SCAN0: Mn 4.20 (3.91 before) μB, with a net moment of 0.00 μB per formula unit."]}, "run_times": {"this_calculation": ["r²SCAN0 single point with band energies (8 atoms, 75 k-points, bands at 6 k-points, spin-polarised): 1.8 min on 16 vCPUs (Intel Xeon)."]}}